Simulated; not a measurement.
{"formula": "Nb2TeS3", "space_group": "Pm", "property": "band gap and magnetic moments under pressure", "method": {"name": "r²SCAN+rVV10, from cells of slightly less and more volume with the shape and atoms relaxed, at 0 K", "program": "dft", "known_error": "In our tests of r²SCAN on nine mostly stiff crystals without moments, the gap's dE/d ln V was on average 1.0 eV from the measured one and its dE/dP 7 meV per GPa, though a soft crystal's error per GPa can be many times that, and those tests say nothing of a magnet's slopes."}, "notes": ["Its molecules, chains or layers are only weakly bound to one another, so the modulus, and any slope per GPa, is rough.", "The slopes leave out spin–orbit coupling, which can change them.", "The remaining notes are on the crystal's structure and ground state.", "r²SCAN+rVV10 can choose the wrong magnetic order, or give one to a crystal that really has none."], "caution": "Some of these results are doubtful; see the notes after them.", "structure": {"cell": {"a": 5.907, "b": 3.423, "c": 7.627, "beta": 121.75}, "sites": [["Nb", "1a", 0, 0, 0], ["Nb", "1b", 0.4835, 0.5, 0.9963], ["Te", "1a", 0.8639, 0, 0.3011], ["S", "1a", 0.5072, 0, 0.7743], ["S", "1b", -0.0066, 0.5, 0.7609], ["S", "1b", 0.3212, 0.5, 0.2385]], "relaxed_in": "r²SCAN+rVV10", "starting_structure": "a calculated one from the Open Quantum Materials Database"}, "values": {"gap_slope_with_pressure_meV_per_GPa": -17.3, "gap_slope_with_log_volume_eV": 0.56, "least_direct_gap_slope_with_log_volume_eV": 0.31, "log_moment_slope_with_log_volume": 0.69, "hydrostatic_bulk_modulus_GPa": 32.1}, "ground_state": {"method": "r²SCAN+rVV10", "program": "dft", "energy_above_hull_meV_per_atom": 90, "band_gap_eV": 0.2, "band_gap_with_spin_orbit_eV": 0.15, "magnetic_order": "antiferromagnetic"}, "notes_on_the_results": {"notes": ["With 1% less and more volume (steps of 0.01 in ln V), and the shape and atoms relaxed, in the same magnetic order, the pressure changes by +0.34 and −0.30 GPa, which is a bulk modulus of 32.1 GPa. Each 1% of volume changes a by 0.12%, b by 0.13% and c by 0.60%, and the angles too.", "The r²SCAN+rVV10 gap changes by −6 meV when squeezed and by +5 meV when stretched, so dE/d ln V is 0.56 eV and dE/dP is −17.3 meV per GPa.", "The least direct gap changes by −3 meV when squeezed and by +3 meV when stretched, so its dE/d ln V is 0.31 eV and its dE/dP is −9.6 meV per GPa.", "The integral of the spin density's size, which is 0.23 μB per atom, changes by −0.72% when squeezed and by +0.66% when stretched, so d ln m/d ln V is 0.69.", "A slope of under 1 eV in the volume is within the method's error, so even its sign is unsure.", "The remaining notes are on the crystal's structure and ground state.", "The crystal's relaxation moved far from the starting structure.", "In its magnetic order, a distortion shifts atoms by up to 0.01 Å, which is averaged out in the structure that is given.", "Calculated moments can open a gap as narrow as this crystal's in one that is really a metal, as r²SCAN's do in TaSe₂, though a real gap may also be wider."]}, "run_times": {"this_property": ["r²SCAN+rVV10 relaxation in a fixed cell, 9 runs (24 atoms, 80 k-points, spin-polarised): from 51 s (1 step) to 2.3 min (5 steps) on 16 vCPUs (AMD EPYC), summing to 17 min.", "r²SCAN+rVV10 single point with band energies, 3 runs (24 atoms, 80 k-points, bands at 158 k-points, spin-polarised): 2.0 to 2.7 min each on 16 vCPUs (AMD EPYC), summing to 6.9 min.", "Together these used 6.3 vCPU-hours."]}}